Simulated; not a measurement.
{"formula": "CsHgPd2F8", "space_group": "P-1", "property": "effective masses", "method": {"name": "r²SCAN without spin–orbit coupling or phonons, as the bare bands' conductivity masses, averaged over each edge's carriers at 300 K", "program": "The DFT code and BoltzTraP2 26.3.1"}, "notes": ["A carrier's mass is the harmonic mean over directions.", "The distance to the next band is the least at one k-point, among the states within 0.1 eV of the edge.", "A density-of-states mass is that of one band with both spins which would hold as many carriers.", "Spin–orbit coupling on its heavy atoms can change the masses markedly.", "The moments are held in their order, which a real crystal may have lost at 300 K. Another order, even of nearly the same energy, can halve or double a heavy mass.", "Values are capped at 50 mₑ. A heavier mass is only rough, and the interpolation's noise can make it far too light.", "Coordinates of k are in the reciprocal axes of the conventional cell.", "The remaining notes are on the crystal's structure and ground state.", "r²SCAN can choose the wrong magnetic order, or give one to a crystal that really has none."], "caution": "Some of these results are doubtful; see the notes after them.", "structure": {"cell": {"a": 4.445, "b": 5.182, "c": 9.328, "alpha": 94.08, "beta": 89.21, "gamma": 97.79}, "sites": [["Cs", "1a", 0, 0, 0], ["Hg", "1b", 0, 0, 0.5], ["Pd", "2i", 0.4878, 0.5086, 0.3045], ["F", "2i", 0.111, 0.2656, 0.3188], ["F", "2i", 0.1382, 0.2467, 0.7119], ["F", "2i", 0.4047, 0.7182, 0.4824], ["F", "2i", 0.4343, 0.6701, 0.8762]], "relaxed_in": "r²SCAN", "starting_structure": "a calculated one from the Alexandria database"}, "values": {"electron_mass_mₑ": 46, "electron_masses_by_direction_mₑ": {"at 2° from a": 22, "along c": "over 50", "normal to the ac plane": "over 50"}, "electron_density_of_states_mass_mₑ": 14, "effective_density_of_conduction_states_at_300_K_per_cm3": 1.2e+21, "conduction_bottom_at": "zone-boundary point k = (0.5, 0, 0.5)", "distance_to_the_next_conduction_band_of_its_spin_eV": 1.51, "distance_to_the_conduction_bottom_of_the_other_spin_eV": 1.37, "hole_mass_mₑ": 16, "hole_masses_by_direction_mₑ": {"at 3° from a": 9.7, "along c": 15, "at 3° from the normal to the ac plane": "over 50"}, "hole_density_of_states_mass_mₑ": 6.6, "effective_density_of_valence_states_at_300_K_per_cm3": 4.2e+20, "valence_top_at": "zone-boundary point k = (0, 0.5, −0.5)", "distance_to_the_next_valence_band_of_its_spin_eV": 0.32, "distance_to_the_valence_top_of_the_other_spin_eV": 0.46}, "ground_state": {"method": "r²SCAN", "program": "dft", "energy_above_hull_meV_per_atom": 89, "magnetic_order": "ferromagnetic", "kind_of_order_is_decided_in_this_method": false}, "notes_on_the_results": {"notes": ["Electrons, whose edge lies at the zone-boundary point k = (0.5, 0, 0.5): 21.6 mₑ at 2° from a, 62 along c and 370 normal to the ac plane, with a harmonic mean of 46.0. Their density-of-states mass, that of one band with both spins which would hold as many carriers as all their valleys do, is 13.5 mₑ. At the edge's own wavevector, the next band of its spin lies 1.96 eV higher. Among the states within 0.1 eV of the edge, that vertical distance falls to about 1.51 eV. The other spin's edge lies about 1.37 eV higher.", "Holes, whose edge lies at the zone-boundary point k = (0, 0.5, −0.5): 9.73 mₑ at 3° from a, 14.7 along c and 52 at 3° from the normal to the ac plane, with a harmonic mean of 15.8. Their density-of-states mass, that of one band with both spins which would hold as many carriers as all their valleys do, is 6.59 mₑ. At the edge's own wavevector, the next band of its spin lies 0.44 eV lower. Among the states within 0.1 eV of the edge, that vertical distance falls to about 0.32 eV. The other spin's edge lies about 0.46 eV lower.", "The gap of these bands, 0.31 eV, is well under HSE06's, 0.73, so their edges may be other states than the real ones, or have other shapes.", "The remaining notes are on the crystal's structure and ground state.", "The magnetic order is undecided, since the lowest states are too close to rank with confidence.", "The gap depends on the order: in r²SCAN and on the same k-points, another state, with opposed spins and no net moment, has a gap that is 0.08 eV wider.", "In r²SCAN, a gap as narrow as this crystal's is often half the real one, or less."], "on_the_method": {"known_error": "We have no test on magnets or on bands as narrow as its electrons' and holes', whose masses depend strongly on the functional, and whose real carriers often hop as small polarons."}}, "run_times": {"this_property": ["r²SCAN single point with band energies, 4 runs (12 atoms, 192 k-points, spin-polarised): from 39 s (bands at 127 k-points) to 63 s (bands at 320 k-points) on 16 vCPUs (Intel Xeon), summing to 3.3 min.", "BoltzTraP2, band interpolation and Boltzmann transport (12 atoms, 5 bands, 182 irreducible k-points): 4 s on 4 vCPUs (AMD EPYC).", "Together these used 53 vCPU-minutes."]}}